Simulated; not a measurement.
{"formula": "Ca2Pt3In", "space_group": "R-3m", "property": "optical response and colour of a metal", "method": {"name": "r²SCAN", "program": "dft", "known_error": "In our tests on 21 metals, its reflectance near 633 nm missed the measured one by 4 percentage points in the median, but by 19 to 28 in copper, TiN and AuAl₂, and in an earlier test by 38 in VN."}, "notes": ["The spectrum is that of independent particles, without local fields or spin–orbit coupling. The free electrons' damping isn't calculated, but taken as 0.1 eV. The transitions between bands are smeared by 0.1 eV, and their lifetimes, which would smooth peaks and dips, are left out.", "A reflectance is a flat surface's at normal incidence, and the colour is that of its mirror reflection in daylight. They and ε are means over polarisations. The film is free-standing and has that mean ε, and the sunlight is AM1.5G. The sphere is far smaller than the wavelength, and a value for a range is a mean over photon energy.", "The lowest plasmon is taken as the first energy at which ε₁ rises through zero with an ε₂ under 2, or under 5 if that zero is sharp. The strongest peak of energy loss can lie far higher. Over 8 eV ε₁ often grazes zero, so the plasmon can be many eV wide, and another zero could have counted. Its energy hasn't been tested against measurement."], "structure": {"cell": {"a": 5.645, "c": 12.995}, "sites": [["Ca", "6c", 0, 0, 0.3768], ["Pt", "9d", 0.5, 0, 0.5], ["In", "3a", 0, 0, 0]], "relaxed_in": "r²SCAN", "starting_structure": "a calculated one from the Alexandria database"}, "values": {"unscreened_plasma_energy_of_free_electrons_eV": 4.04, "least_unscreened_plasma_energy_over_polarisations_eV": 3.81, "polarisation_of_plasmon_and_onset": "along c", "lowest_plasmon_eV": 11.01, "interband_onset_eV": null, "reflectance_percent": {"450 nm": 54, "550 nm": 62, "633 nm": 68, "650 nm": 69}, "permittivity_at_633_nm": {"ε1": -9.3, "ε2": 16}, "interband_ε2": {"0.5 eV": 92, "0.75 eV": 72, "1 eV": 37, "1.25 eV": 31, "1.5 eV": 24, "2 eV": 15, "3 eV": 8.1, "5 eV": 4.7}, "plasmonic_quality_−ε1/ε2_at_633_nm": 0.59, "colour_CIELAB": {"L*": 83, "a*": 4, "b*": 8, "C*": 9}, "sunlight_absorbed_by_an_opaque_piece_percent": 35, "daylight_through_a_10_nm_film_percent": 31, "width_of_hyperbolic_range_eV": 0.0, "absorption_of_a_small_sphere_in_water_um2_per_um3": {"400 to 700 nm": 24, "700 to 1350 nm": 4.0}, "mean_interband_ε2_from_800_to_2500_nm": 48}, "ground_state": {"method": "r²SCAN", "program": "dft", "energy_above_hull_meV_per_atom": 33, "magnetic_order": "none"}, "notes_on_the_results": {"notes": ["The free electrons' plasma energy is 4.04 eV (3.8 across c and 4.5 along c). The plasmon is given for light polarised along c, where the crystal conducts best. That polarisation's ε₁ first rises through zero at 0.32 eV, but with an ε₂ of 173 that is too damped to count as a plasmon. The lowest zero that is sharp, or has little loss, is the plasmon at 11.01 eV.", "Up to 8 eV, the mean ε₂ of the transitions between bands has local peaks of 91 at 0.5 eV and 6.2 at 5.4 eV. For light polarised along c, the ε₂ of the transitions between bands is already over 1 at 0.3 eV, the lowest energy that is looked at, so no onset is given. A clear window, in which it stays under 1 just above the plasmon, is looked for only where the plasmon lies under 5 eV.", "At 633 nm, by axis, ε is −7.0 + 21i across c and −14 + 5.9i along c. Depending on the polarisation, it reflects 61% across c and 83% along c, a contrast of 21 points by the unrounded values.", "Between 0.5 and 5 eV, a small sphere of it in water absorbs with its most prominent peak at 4.32 eV, where its cross-section for each volume is 74 μm² per μm³ and ε is −0.92 + 4.6i. The sphere's plasmon needs ε₁ near −3.5 and a small ε₂.", "From 5.78 eV to 7.10 eV, ε₁ is negative for one polarisation and positive for another, and that is the widest of several such stretches. But to count as hyperbolic it has to be larger in size than ε₂ in both, and no such range is 0.05 eV wide. Within that stretch it comes nearest at 6.73 eV, where ε is 0.73 + 4.5i across c and −0.83 + 4.9i along c."]}, "run_times": {"this_property": ["r²SCAN single point with independent-particle optics (6 atoms, 8×8×8 k-mesh, 104 bands, k·p interpolation between the k-points): 55 s on 4 vCPUs (AMD EPYC)."]}}